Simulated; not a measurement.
{"formula": "ZnPt(CN)4", "space_group": "P4_2/mcm", "property": "lattice thermal conductivity", "of": {"temperature_K": 600}, "method": {"name": "the phonons' Boltzmann equation with three-phonon, four-phonon and isotope scattering, and wave-like tunnelling between branches, on forces from r²SCAN", "program": "The DFT code, phono3py 4.13 and FourPhonon 1.3, with our own scripts for the force constants", "known_error": "In our tests near 300 K, some in PBEsol, crystals that were too anharmonic for this method or had imaginary modes came out at 0.3 to 4 times the measured value."}, "notes": ["Wavevectors q are in the reciprocal axes of the conventional cell.", "The values leave out spin–orbit coupling.", "The remaining notes are on the crystal's structure and ground state.", "The gap in r²SCAN is typically 20 to 30% too narrow, by our tests.", "With spin–orbit coupling a gap in r²SCAN is usually too narrow, so it needn't be nearer the real one than the gap without."], "caution": "Some of these results are doubtful; see the notes after them.", "values": {"conductivity_W_per_m_K": null}, "structure": {"cell": {"a": 5.357, "c": 13.429}, "sites": [["Zn", "2b", 0, 0, 0.25], ["Pt", "2c", 0.5, 0.5, 0], ["C", "8o", 0.3154, 0.3154, 0.1033], ["N", "8o", 0.2055, 0.2055, 0.1631]], "relaxed_in": "r²SCAN", "starting_structure": "a measured one from the Crystallography Open Database"}, "ground_state": {"method": "r²SCAN", "program": "dft", "energy_above_hull_meV_per_atom": 225, "magnetic_order": "none"}, "notes_on_the_results": {"notes": ["The conductivity isn't settled, since the calculation gives its phonons a mean width of 56.3% of their frequencies, counting none as over 100%, which is too wide for the method, whose limit is 8%. That width may be the method's error, since the crystal has stiff bonds, with phonons up to 2292 cm⁻¹, and where such bonds swing, as in a molecular ion, this method can overstate four-phonon scattering. Without four-phonon scattering, whose calculated rates are unsure once they are so high, the mean width would be 5.5%. The fitted force constants give no imaginary phonon.", "The solution itself came to 1.43 W/(m K), as a mean over directions. That and the figures below may be far off, and count as no values. In our tests, crystals that were too anharmonic mostly came out at 0.4 to 0.9 times their measured conductivities, but CuI at 4 times. The force constants were fitted to the forces in 64 randomly displaced supercells, with Born charges found by perturbation theory with r²SCAN.", "By direction, the solution came to 1.16 W/(m K) in the plane of a and b, and 1.96 along c.", "The heat capacity is 1.80 MJ/(m³ K). In displacements as large as classical thermal motion's, the cubic forces are 21% of the harmonic ones. The strongest bonds set that figure, which says little of a loosely held atom. Over all the modes, most of which carry little heat, the phonons' widths are on average 56.3% of their frequencies, and would be 5.5% without four-phonon scattering. Four-phonon collisions make 75% of the scattering of those that carry the heat.", "Half of the heat is carried by phonons below 61 cm⁻¹, and nine tenths below 161, in a spectrum that reaches 2292 and whose widest gap runs from 609 to 2235. Half is carried by free paths of over 0.67 nm, in modes that hold 2.6% of the heat capacity. Half is carried by phonons that are faster than 2.1 km/s, and half by those that live longer than 0.24 ps. These medians follow whichever modes still carry the heat, so more scattering can raise them.", "By frequency, in steps of 20 cm⁻¹ from zero, the shares of the heat are 19, 15, 14, 15, 12, 5, 3, 6, 4 and 3%, with 3% above 200. By branch, counted from the lowest at each wavevector, the first 6 carry 17, 13, 3, 1, 23 and 5%, and the other 54 together 37%.", "These are the 8 modes with the largest shares of the heat on this mesh of 243 wavevectors, each with its number of equivalent wavevectors, its frequency, speed and lifetime, and their joint share: branch 1 at q = (1/9, 0, 0), ×4, 5 cm⁻¹, 1.2 km/s, 8.2 ps, 3.6%; branch 1 at q = (1/3, 2/9, 0), ×8, 21 cm⁻¹, 2.4 km/s, 1.6 ps, 3.5%; branch 5 at q = (4/9, 1/9, 1/3), ×16, 66 cm⁻¹, 3.6 km/s, 0.29 ps, 2.9%; branch 2 at q = (1/9, 0, 0), ×4, 12 cm⁻¹, 1.6 km/s, 3.6 ps, 2.7%; branch 5 at q = (1/9, 0, 1/3), ×8, 55 cm⁻¹, 4.2 km/s, 0.25 ps, 2.6%; branch 1 at q = (1/9, 0, 1/3), ×8, 14 cm⁻¹, 1.4 km/s, 2.1 ps, 2.6%; branch 2 at q = (1/9, 0, 1/3), ×8, 17 cm⁻¹, 1.8 km/s, 1.1 ps, 2.2%; branch 5 at q = (4/9, 0, 1/3), ×8, 71 cm⁻¹, 4.5 km/s, 0.28 ps, 2.2%. The modes nearest Γ also stand for the longer waves that the mesh misses, so their shares, and those of the lowest frequencies, depend on the mesh. The four-phonon rates are sampled at random, so the lifetime and share of a mode that is scattered mostly that way can be far off.", "It would be 44% higher without four-phonon scattering, the same with one isotope of each element, and the same by relaxation times. Tunnelling between modes gives 93% of it, or 1.3 W/(m K), which is left out of the shares of the heat above. In grains of 100 nm, whose walls scatter every phonon, it is 1.42 W/(m K), or 99% as much. Of the heat in those grains, tunnelling aside, half is carried below 62 cm⁻¹ and nine tenths below 162, and the lowest three branches carry 33%. With the bulk crystal's tunnelling, the conductivity within such a grain is 1.15 W/(m K) along a, 1.15 along b and 1.96 along c. Tunnelling isn't calculated again for the mean values without four-phonon scattering, with one isotope of each element and in grains, but is held at 1.3 W/(m K).", "By the fitted force constants, the lowest optical mode at Γ is 39 cm⁻¹, moving the atoms mostly perpendicular to c, with 72% of its kinetic energy on Pt, 10% on Zn and 10% on C; and the lowest mode of the waves that double the cell, at M, is 8 cm⁻¹, moving the atoms mostly along c, with 54% of its kinetic energy on Pt, 18% on Zn, 15% on N and 13% on C. Under 40 cm⁻¹ the fit can be off by tens of cm⁻¹, and can hide a weak instability.", "At 600 K its phonons are strongly damped. Heat then also shifts their frequencies, which is left out, and can change the value by a third or more. The widths and the four-phonon share may be too high, and the conductivity too low, since the crystal has stiff bonds, with phonons up to 2292 cm⁻¹, and where such bonds swing, as in a molecular ion, this method can overstate four-phonon scattering.", "In its harmonic spectrum, by frozen waves, a mode at Γ or on the zone's boundary is too soft, beside the calculation's noise, to be sure of its frequency or that it's real."]}, "run_times": {"this_property": ["Drawing of randomly displaced supercells: 2 s on 4 vCPUs (AMD EPYC).", "r²SCAN single point, 24 runs: from 15 s (60 atoms, 2 k-points) to 24 s (100 atoms, 1 k-point) on 4 vCPUs (AMD EPYC), summing to 7.5 min.", "r²SCAN single point, 44 runs: from 7 s (80 atoms, 2 k-points) to 28 s (100 atoms, 2×2×2 k-mesh) on 16 vCPUs (AMD EPYC), summing to 11 min.", "r²SCAN DFPT permittivity and Born charges with their ground state (20 atoms, 32 k-points, further k-points of its own for the field's response): 13 s on 16 vCPUs (AMD EPYC).", "phono3py and FourPhonon, phonon Boltzmann transport with three-phonon scattering and randomly sampled four-phonon processes, after a fit of force constants to given forces (20 atoms, 243 three-phonon q-points): 2.3 min on 16 vCPUs (AMD EPYC).", "Together these used 4.0 vCPU-hours."]}}